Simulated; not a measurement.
{"formula": "Hf8CN4", "space_group": "R-3m", "property": "plasma frequency and Fermi velocity", "method": {"name": "r²SCAN", "program": "The DFT code and BoltzTraP2 26.3.1", "known_error": "In our tests on 28 metals, its plasma frequencies missed the measured ones by 13% in the median and were mostly too high, most of all in the magnets Fe and FeSn, at 1.7 and 2.6 times the measured."}, "notes": ["BoltzTraP2 interpolated the bands from 116 irreducible k-points. The sums over the Fermi surface are at 300 K, without spin–orbit coupling. The plasma frequency is Drude's, unscreened. All electrons are taken to have one mean free path λ, which isn't calculated. Correlations that make electrons heavier are left out."], "structure": {"cell": {"a": 6.413, "c": 15.784}, "sites": [["Hf", "6c", 0, 0, 0.2458], ["Hf", "18h", 0.1652, 0.8348, 0.0851], ["C", "3a", 0, 0, 0], ["N", "3b", 0, 0, 0.5], ["N", "9d", 0.5, 0, 0.5]], "relaxed_in": "r²SCAN", "starting_structure": "a calculated one from the Alexandria database"}, "values": {"plasma_frequency_eV": 3.44, "rms_fermi_velocity_1e5_m_per_s": 3.77, "resistivity_times_mean_free_path_1e-16_ohm_m2": 16.5, "lowest_plasma_frequency_eV": 3.18, "highest_plasma_frequency_eV": 3.57, "resistivity_times_mean_free_path_along_best_axis_1e-16_ohm_m2": 16.0, "resistivity_times_mean_free_path_along_worst_axis_1e-16_ohm_m2": 17.4}, "ground_state": {"method": "r²SCAN", "program": "dft", "energy_above_hull_meV_per_atom": 59, "magnetic_order": "none"}, "notes_on_the_results": {"notes": ["The plasma frequency is 3.57 eV in the ab plane and 3.18 along c, with a root mean square of 3.44. On their own k-mesh, these sums have 0.46 states per eV and atom at the Fermi level.", "The resistivity times λ is 16.0 × 10⁻¹⁶ Ω m² in the ab plane and 17.4 along c, with a harmonic mean of 16.5."]}, "run_times": {"this_property": ["r²SCAN single point with band energies (13 atoms, 6×6×6 k-mesh, bands at 49 k-points): 28 s on 4 vCPUs (AMD EPYC).", "r²SCAN single point with band energies, 2 runs (13 atoms, 6×6×6 k-mesh): 15 s (bands at 116 k-points) and 27 s (bands at 320 k-points) on 16 vCPUs (AMD EPYC).", "BoltzTraP2, band interpolation and Boltzmann transport, 2 runs (13 atoms, 4 bands): 3 s (49 irreducible k-points) and 3 s (116 irreducible k-points) on 4 vCPUs (Intel Xeon).", "Together these used 13 vCPU-minutes."]}}